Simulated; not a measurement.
{"formula": "SnBi3", "space_group": "Pmm2", "property": "Mössbauer parameters", "of": {"nucleus": "119Sn"}, "method": {"name": "r²SCAN+rVV10", "program": "dft", "known_error": "In our tests its isomer shifts missed 27 measured ones by 0.12 mm/s on average, and its splittings were typically a quarter off, and too large for tin(II)."}, "notes": ["The parameters are for atoms at rest. Velocities are for the γ ray of 23.87 keV. The splitting has the sign of eQVzz, for the excited level's tabulated quadrupole moment Q of −132 mb (Stone, IAEA, INDC(NDS)-0833, 2021).", "The isomer shift is against CaSnO₃ or SnO₂, from the density at the nucleus by a straight line that is fitted to the measured shifts of 27 sites. How well it ranks similar crystals hasn't been tested.", "Spin–orbit coupling is left out, which can move the gradients at and beside Sn and Bi. In our tests it moved some heavy elements' by next to nothing, and Bi's in Bi₂Se₃ by over half."], "caution": "The crystal's structure or ground state is in some doubt; see the notes after the results.", "values": {"sites": {"Sn": {"isomer_shift_mm_per_s": 2.62, "quadrupole_splitting_mm_per_s": -0.35, "Vzz_1e21_V_per_m2": 4.11, "asymmetry": 0.41, "Vzz_axis": "along b (towards a neighbouring Bi)"}}}, "structure": {"cell": {"a": 4.423, "b": 6.319, "c": 4.768}, "sites": [["Sn", "1a", 0, 0, 0], ["Bi", "1b", 0, 0.5, 0.072], ["Bi", "1c", 0.5, 0, 0.567], ["Bi", "1d", 0.5, 0.5, 0.5106]], "relaxed_in": "r²SCAN+rVV10", "starting_structure": "a calculated one from the Alexandria database"}, "ground_state": {"method": "r²SCAN+rVV10", "program": "dft", "energy_above_hull_meV_per_atom": 67, "magnetic_order": "none"}, "notes_on_the_results": {"notes": ["By Löwdin's projections, Sn's valence shell holds 1.66 s and 2.39 p electrons, of which the p orbital along the axis of Vzz holds 0.78 electrons, and the two across it 0.81 each on average. These counts move charge from anions to cations, so they compare only between sites with like neighbours, and to about 0.03 electron. In our tests an imbalance of under 0.2 electron followed the gradient poorly. In a few test crystals an s electron was worth about +3.6 mm/s of shift, and a p electron −0.4.", "The remaining notes are on the crystal's structure and ground state.", "The crystal's relaxation moved far from the starting structure.", "Spin–orbit coupling takes the ground state's density of states at the Fermi level from 0.41 to 0.55 per eV per atom."]}, "run_times": {"this_property": ["r²SCAN+rVV10 single point with electric field gradients, 2 runs (4 atoms): 18 s (7,488 k-points) and 25 s (2,808 k-points) on 16 vCPUs.", "r²SCAN+rVV10 single point (4 atoms, 1,540 k-points): 8 s on 16 vCPUs (AMD EPYC).", "Together these used 14 vCPU-minutes."]}}